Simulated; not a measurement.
{"formula": "CaNi2Al3", "space_group": "Cmcm", "property": "orbital make-up of the electronic states", "method": {"name": "r²SCAN, with Löwdin's projections of the states", "program": "our DFT code", "known_error": "In our tests on 61 crystals, our DFT code and VASP agreed within 0.05 eV on a centre and 1 point on a share nine times in ten, but another choice of orbitals often changes a share by 10 to 60% of itself, and typically moves a centre by 0.1 eV, or by 0.3 for an early metal's d and 0.7 for a metal's p."}, "notes": ["Our DFT code projects the states on free atoms' orbitals, made orthogonal by Löwdin's method, and our own script averages over energy, so counts and shares are approximate.", "A shell's centre is the mean energy of the middle 80% of its filled states, over all its element's atoms, and its marks are the means around their 10% and 90% points. Its count includes its share of the bonds, so a formally empty shell has one too.", "Energies are from the Fermi level, and states are counted down to −12 eV, or −17 for Al 3p. A shell may have gaps between its marks, so its centre is a mean and needn't be a level. Weight in a distant band can pull a mark far out, and the centre too.", "Densities of states are of both spins, and are converged to about 5%, except beside narrow peaks and in dips. Those at the Fermi level are averaged over about 0.1 eV, so beside a steep edge they take in its tail.", "The rest of the states lies in shells that aren't named, such as most elements' outer s, or in no orbital, as between the atoms. Most metals' empty p shells aren't projected on, so their neighbours' counts and shares take in part of that weight.", "The empty d shell of Ca is projected on for the shares, and not for the counts.", "The d shell of Ca is wide enough to take in part of the neighbours' states, so its weight at the Fermi level can be too high."], "values": {"filled_shells": {"Ni 3d": {"electrons_per_atom": 8.9, "centre_eV": -2.24, "lower_mark_eV": -3.6, "upper_mark_eV": -1.1}, "Al 3p": {"electrons_per_atom": 2.5, "centre_eV": -3.17, "lower_mark_eV": -6.9, "upper_mark_eV": -0.6}}, "states_at_the_fermi_level_per_eV_per_atom": 0.43, "mean_states_per_eV_per_atom_in_ranges_from_the_fermi_level": {"−1.5 to 0 eV": 0.68, "−0.3 to 0 eV": 0.51, "0 to 0.3 eV": 0.39, "0 to 1.5 eV": 0.3}, "shares_at_the_fermi_level_percent": {"Al 3p": 39, "Ni 3d": 32, "Ca 3d": 18, "the rest": 11}, "states_at_the_fermi_level_per_eV_per_atom_of_its_element": {"Ca 3d": 0.45, "Ni 3d": 0.41, "Al 3p": 0.33}}, "structure": {"cell": {"a": 9.966, "b": 7.777, "c": 5.102}, "sites": [["Ca", "4c", 0, 0.1537, 0.25], ["Ni", "8e", 0.2973, 0, 0], ["Al", "4c", 0, 0.5545, 0.25], ["Al", "8g", 0.1978, 0.7761, 0.25]], "relaxed_in": "r²SCAN", "starting_structure": "a calculated one from the Alexandria database"}, "ground_state": {"method": "r²SCAN", "program": "our DFT code", "energy_above_hull_meV_per_atom": 18, "magnetic_order": "none"}, "notes_on_the_results": {"notes": ["Within 1.5 eV of the Fermi level the density of states, per eV and atom and averaged over about 0.1 eV, is highest (1.46) at −1.45 eV. Within 1.5 eV of the Fermi level it is lowest (0.18) at +1.15 eV."]}, "run_times": {"this_property": ["Our DFT code, r²SCAN single point with density of states, 2 runs (12 atoms, 252 k-points, 1,573-point k-mesh for the density of states): 20 to 24 s each on 16 vCPUs (AMD EPYC).", "Of these, the runs added for the analysis of the shells (methods run: r²SCAN) used 5.3 vCPU-minutes.", "Of these, the runs added for the analysis of the Fermi level (methods run: r²SCAN) used 6.4 vCPU-minutes.", "A calculation may also rest on runs that weren't added for it."]}}